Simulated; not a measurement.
{"formula": "LaOBr", "space_group": "P4/nmm", "property": "phonon spectrum", "method": {"name": "harmonic phonons by finite displacements in r²SCAN", "program": "The DFT code for the forces and phonopy 4.13 for the interpolation, with our own scripts for the force constants and sums", "known_error": "In our tests of r²SCAN on insulators without moments, the highest optical frequency at Γ, without any longitudinal shift, was typically 1.3% from the measured one (91 crystals) and the entropy at 298 K 1.2% (62), with nine in ten within about 6 and 4%, but one soft polar mode was 30% too low."}, "notes": ["The force constants are from frozen waves at 15 distinct wavevectors, on a superlattice that is at least 22 Å across.", "The LO–TO splitting is from Born charges and ε∞ found by perturbation theory with r²SCAN.", "The optical frequencies at Γ are without the shift of the longitudinal modes.", "The sums over the modes are given whether or not the crystal survives to each temperature, and leave out anharmonicity and thermal expansion.", "An instability between the calculated wavevectors could be missed, as could a weak one to a uniform strain.", "The Debye temperature is that of a Debye spectrum with the same mean frequency, and can lie far from the usual one, which rests on the sound waves.", "The dispersion's lines are in the reciprocal axes of the conventional cell, and run from Γ up to the wave that doubles the primitive cell. A point with * is interpolated, which is least sure for the lowest branches, and can make a real mode imaginary. At ζ = 0 the longitudinal modes have their shift for that direction.", "The remaining notes are on the crystal's structure and ground state.", "The gap in r²SCAN is typically 20 to 30% too narrow, by our tests."], "values": {"has_imaginary_modes": false, "highest_frequency_cm-1": 528, "optical_frequencies_at_gamma_cm-1": [90, 90, 97, 100, 100, 117, 125, 125, 189, 287, 287, 314, 412, 412, 455], "highest_longitudinal_frequency_at_gamma_cm-1": 528, "frequencies_at_zone_boundary_cm-1": {"Z": [33, 37, 37, 71, 71, 100, 113, 113, 122, 122, 142, 192, 287, 287, 314, 412, 412, 528], "R": [73, 73, 90, 90, 91, 91, 103, 103, 124, 124, 190, 190, 334, 334, 354, 354, 456, 456], "X": [76, 76, 91, 91, 102, 102, 104, 104, 118, 118, 185, 185, 333, 333, 354, 354, 458, 458], "M": [84, 84, 99, 99, 115, 115, 121, 121, 125, 125, 204, 204, 269, 269, 296, 296, 519, 519], "A": [88, 88, 104, 104, 113, 113, 119, 119, 125, 125, 204, 204, 269, 269, 296, 296, 513, 513]}, "dispersion_cm-1": {"(ζ, 0, 0)": {"ζ = 0": [0, 0, 0, 90, 97, 100, 100, 111, 117, 125, 125, 189, 287, 314, 412, 412, 454, 455], "ζ = 1/8*": [23, 30, 45, 89, 91, 100, 100, 111, 123, 128, 133, 184, 293, 313, 401, 408, 455, 459], "ζ = 1/4": [49, 56, 80, 84, 90, 95, 99, 116, 119, 139, 156, 176, 307, 313, 380, 396, 456, 461], "ζ = 3/8*": [70, 77, 81, 87, 97, 99, 101, 111, 117, 132, 176, 180, 318, 329, 356, 377, 458, 459], "ζ = 1/2": [76, 76, 91, 91, 102, 102, 104, 104, 118, 118, 185, 185, 333, 333, 354, 354, 458, 458]}, "(ζ, ζ, 0)": {"ζ = 0": [0, 0, 0, 90, 97, 100, 100, 111, 117, 125, 125, 189, 287, 314, 412, 412, 454, 455], "ζ = 1/8*": [33, 37, 62, 84, 91, 98, 106, 111, 128, 135, 136, 181, 283, 312, 395, 397, 464, 465], "ζ = 1/4": [65, 67, 83, 91, 96, 101, 107, 114, 134, 139, 164, 183, 276, 308, 354, 359, 483, 488], "ζ = 3/8*": [77, 81, 94, 99, 107, 108, 117, 119, 128, 129, 191, 198, 271, 299, 300, 316, 507, 510], "ζ = 1/2": [84, 84, 99, 99, 115, 115, 121, 121, 125, 125, 204, 204, 269, 269, 296, 296, 519, 519]}, "(0, 0, ζ)": {"ζ = 0": [0, 0, 0, 90, 90, 100, 100, 117, 125, 125, 136, 189, 287, 287, 314, 412, 412, 528], "ζ = 1/8*": [11, 13, 13, 86, 86, 104, 104, 114, 125, 125, 137, 190, 287, 287, 314, 412, 412, 528], "ζ = 1/4*": [22, 24, 24, 79, 79, 108, 108, 108, 124, 124, 140, 190, 287, 287, 314, 412, 412, 528], "ζ = 3/8*": [30, 34, 34, 74, 74, 103, 111, 111, 122, 122, 141, 192, 287, 287, 314, 412, 412, 528], "ζ = 1/2": [33, 37, 37, 71, 71, 100, 113, 113, 122, 122, 142, 192, 287, 287, 314, 412, 412, 528]}}, "density_of_states": {"bin_width_cm-1": 40, "percent_of_modes": [2, 9, 35, 11, 9, 1, 2, 10, 6, 4, 2, 5, 5, 0]}, "mean_frequency_cm-1": 200, "mean_frequency_by_element_cm-1": {"La": 132, "O": 368, "Br": 100}, "debye_temperature_of_the_mean_frequency_K": 384, "widest_gap_cm-1": 65, "branch_groups": [{"branches": 12, "range_cm-1": [0, 204], "kinetic_energy_percent": {"Br": 50, "La": 49}}, {"branches": 6, "range_cm-1": [269, 528], "kinetic_energy_percent": {"O": 97}}], "zero_point_energy_meV_per_atom": 37.2, "vibrational_free_energy_meV_per_atom": {"50 K": 37, "100 K": 32, "200 K": 13, "298 K": -16, "600 K": -147, "1000 K": -380}, "vibrational_entropy_J_per_K_mol_atoms": {"50 K": 4.1, "100 K": 12.0, "200 K": 24.3, "298 K": 32.9, "600 K": 49.3, "1000 K": 61.9}, "isochoric_heat_capacity_J_per_K_mol_atoms": {"50 K": 8.0, "100 K": 14.6, "200 K": 20.4, "298 K": 22.5, "600 K": 24.3, "1000 K": 24.7}, "isochoric_specific_heat_at_298_K_J_per_g_K": 0.288, "mean_on_site_force_constant_N_per_m": {"La": 177, "O": 135, "Br": 51}, "rms_displacement_along_one_axis_at_298_K_Å": {"La": 0.086, "O": 0.094, "Br": 0.114}, "rms_displacement_along_one_axis_at_0_K_Å": {"La": 0.034, "O": 0.057, "Br": 0.048}, "rms_displacement_by_axis_at_298_K_Å": {"La": {"c": 0.106, "perpendicular to c": 0.074}, "O": {"c": 0.116, "perpendicular to c": 0.081}, "Br": {"c": 0.118, "perpendicular to c": 0.112}}}, "structure": {"origin_choice": 2, "cell": {"a": 4.142, "c": 7.647}, "sites": [["La", "2c", 0.25, 0.25, 0.1572], ["O", "2a", 0.75, 0.25, 0], ["Br", "2c", 0.25, 0.25, 0.6427]], "relaxed_in": "r²SCAN", "starting_structure": "a measured one from the Crystallography Open Database"}, "ground_state": {"method": "r²SCAN", "program": "dft", "energy_above_hull_meV_per_atom": 0, "magnetic_order": "none"}, "notes_on_the_results": {"notes": ["The zone's boundary is listed only where a wave doubles the cell. The softest mode there has 69% of its kinetic energy on La and 23% on Br, and moves the atoms mostly along c."]}, "run_times": {"this_property": ["r²SCAN single point, 38 runs: from 5 s (6 atoms, 64 k-points) to 44 s (24 atoms, 16 k-points) on 4 vCPUs (AMD EPYC), summing to 14 min.", "r²SCAN single point, 21 runs (48 atoms, 8 k-points): 21 to 36 s each on 16 vCPUs (AMD EPYC), summing to 8.7 min.", "r²SCAN DFPT permittivity and Born charges with their ground state (6 atoms, 64 k-points, further k-points of its own for the field's response): 14 s on 4 vCPUs (Intel Xeon).", "phonopy, phonon spectrum and thermal properties from given force constants (6 atoms): 3 s on 4 vCPUs (AMD EPYC).", "phonopy, phonon density of states from given force constants (6 atoms): 3 s on 4 vCPUs (AMD EPYC).", "phonopy, phonon dispersion from given force constants (6 atoms): 2 s on 4 vCPUs (AMD EPYC).", "Together these used 3.3 vCPU-hours."]}}